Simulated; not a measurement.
{"formula": "Hg2Cr2O8·H2O", "space_group": "C2/c", "property": "relaxed structure and formation energy", "method": {"name": "r²SCAN+rVV10", "program": "dft", "known_error": "On molecular and organic crystals with hydrogen in our tests, none with a Hubbard U, it put 14 formation energies 0.1 eV per atom below their measured enthalpies, and made volumes 5% too small, on average. Its competing phases and elements may have used any of our builds. Put on one zero, their energies agreed within 0.13 meV per atom in nine of ten, but about one magnetic run in fifty ended in another state."}, "notes": ["A learned potential took the relaxation's first steps, and DFT finished it. No distortion of lower symmetry was looked for, except any that an order of spins or orbitals brings, so the crystal may be unstable against one.", "The values with spin–orbit coupling rest on a further run, with no atom moved. All the others leave it out.", "The hull is built from a list of measured and predicted phases of these elements, in the same method. Most of those were relaxed by a learned potential and then loosely by DFT, which in a few left the potential's cell as it was.", "In our tests the cohesive energies of 22 transition metals missed by 0.4 eV per atom on average, and a compound carries its elements' errors in proportion.", "A label such as O1 counts that element's sites, in the structure's order.", "Our list of phases has no other structure of this formula, so none was compared.", "The gap in r²SCAN+rVV10 is typically 20 to 30% too narrow, by our tests."], "structure": {"cell": {"a": 11.892, "b": 5.113, "c": 13.065, "beta": 108.53}, "sites": [["Hg", "8f", 0.1245, 0.2245, 0.3743], ["Cr", "8f", 0.1489, 0.3068, 0.0983], ["O", "4e", 0, 0.8538, 0.25], ["O", "8f", 0.049, 0.3617, 0.1651], ["O", "8f", 0.0857, 0.1701, 0.9847], ["O", "8f", 0.2008, 0.4001, 0.573], ["O", "8f", 0.2458, 0.3742, 0.8302], ["H", "8f", 0.0325, 0.264, 0.708]], "relaxed_in": "r²SCAN+rVV10", "before_relaxation": {"source": "a measured one from the Crystallography Open Database", "space_group": "C2/c", "cell": {"a": 11.832, "b": 5.262, "c": 13.259, "beta": 108.88}, "sites": [["Hg", "8f", 0.1242, 0.2238, 0.3753], ["Cr", "8f", 0.1488, 0.3109, 0.0983], ["O", "4e", 0, 0.8533, 0.25], ["O", "8f", 0.0486, 0.3587, 0.1657], ["O", "8f", 0.0845, 0.1767, 0.9859], ["O", "8f", 0.202, 0.4014, 0.5732], ["O", "8f", 0.2447, 0.3674, 0.8317], ["H", "8f", 0.0347, 0.2576, 0.7122]]}}, "values": {"formation_energy_eV_per_atom": -1.297, "energy_above_hull_meV_per_atom": 1, "cohesive_energy_eV_per_atom": 3.92, "band_gap_eV": 2.38, "gap_is_direct": false, "least_direct_gap_eV": 2.42, "density_g_per_cm3": 5.74, "volume_Å3_per_atom": 12.55, "magnetic_order": "none", "formation_energy_with_spin_orbit_eV_per_atom": -1.293, "band_gap_with_spin_orbit_eV": 2.33, "least_direct_gap_with_spin_orbit_eV": 2.38, "dimensions_of_bonding": 1, "is_polar": false, "nearest_neighbours_Å": {"O–H": 0.97, "Cr–O": 1.6, "Hg–O": 2.07}, "neighbours": {"Hg": "7 O (2 at 2.07 to 2.08 and 5 at 2.61 to 2.68 Å, the nearest two 175° apart)", "Cr": "4 O (2 at 1.60, 1 at 1.69 and 1 at 1.71 Å) [CrO₄ tetrahedron]", "O1": "2 H at 0.97 Å (104° apart) and 2 Hg at 2.63 Å (Hg–O–Hg 88°)", "O2 and O4": "1 Cr at 1.69 to 1.71 Å and 2 Hg (1 at 2.07 to 2.08 and 1 at 2.62 to 2.68 Å)", "O3 and O5": "1 Cr at 1.60 Å and 1 Hg at 2.61 to 2.67 Å (Cr–O–Hg 134 to 138°)", "H": "1 O at 0.97 Å, facing 1 O at 2.02 Å (O–H···O 146°)"}, "shortest_distances_of_other_pairs_Å": {"Hg–Cr": 3.37, "Hg–Hg": 3.63}, "lowest_mixture_of_other_formulas": [{"formula": "HgCrO4", "space_group": "P2_1/c", "share_of_atoms": 0.8, "formation_energy_eV_per_atom": -1.355, "structure_is_from": "the Materials Project"}, {"formula": "H2O", "space_group": "R-3", "share_of_atoms": 0.2, "formation_energy_eV_per_atom": -1.067, "structure_is_from": "the Materials Project"}], "energy_above_that_mixture_meV_per_atom": 1}, "measured": ["Measured at an unlisted temperature: a = 11.832 Å, b = 5.262 Å, c = 13.259 Å and β = 108.88° (Zeitschrift für Kristallographie 142, 129, 1975; COD 8103870). The relaxed volume is 3.6% smaller. In the measured cell, the relaxed fractional coordinates put every atom within 0.07 Å of its measured place.", "Measured on HgCrO4(H2O)0.5 (alloy, monoclinic, C2/c): density 5.51 g/cm³.", "Measured: volume 13.02 Å³/atom (diffraction)."], "notes_on_the_results": {"notes": ["Through its 7 O, Hg shares a face with 1 Hg, an edge with 1 Hg, and corners with 6 Cr. Through its 4 O, Cr shares corners with 6 Hg.", "The strongest bonds, judged by their lengths, form chains and separate H₂O groups, and the shortest contact between those is O–H at 2.02 Å. Between atoms other than H it is Hg–O at 2.61 Å.", "The formation energy is relative to solid Hg, antiferromagnetic bcc Cr, O₂ molecules and H₂ molecules.", "No moments survive from a start with parallel spins.", "The band gap is indirect, from a point near k = (0, 0.36, 0) to a point near k = (0.49, 0.31, −0.35). At their nearest, the two edges' k-points lie 0.28 Å⁻¹ apart. The least direct gap lies at a point near k = (0.45, 0.45, −0.22). Here k is in the reciprocal axes of the conventional cell."]}, "run_times": {"relaxation_and_ground_state": ["The learned potential PET-OMat, first guess at the structure, which DFT may not use (30 atoms): 15 s on 4 vCPUs (AMD EPYC).", "r²SCAN+rVV10 single point (30 atoms, 24 k-points, spin-polarised): 16 s on 16 vCPUs (AMD EPYC).", "r²SCAN+rVV10 single point (30 atoms, 25 k-points): 15 s on 4 vCPUs (AMD EPYC).", "r²SCAN+rVV10 relaxation, 3 runs (30 atoms): from 10 s (30 k-points, 2 steps) to 24 s (24 k-points, 12 steps) on 16 vCPUs (AMD EPYC), summing to 55 s.", "r²SCAN+rVV10 single point with band energies, 3 runs (30 atoms, 30 k-points): from 15 s (bands at 65 k-points) to 17 s (bands at 56 k-points) on 16 vCPUs (AMD EPYC), summing to 47 s.", "r²SCAN+rVV10+SOC single point with band energies (30 atoms, 25 k-points, bands at 14 k-points): 32 s on 16 vCPUs (AMD EPYC).", "Together these used 42 vCPU-minutes."]}}